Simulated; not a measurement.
{"formula": "NH4AgMoS4", "space_group": "I-4", "property": "surface energy and band edges", "of": {"face": "(3 1 0)", "terminations": ["S, with S (out of HS) at 1.42 Å and AgMo at 1.82 Å beneath it as cut", "H (out of HS), with S at 0.27 Å, H at 0.75 Å, N at 0.84 Å, H at 0.93 Å and HS at 1.69 Å beneath it as cut"]}, "method": {"name": "r²SCAN+rVV10 on a slab", "program": "dft"}, "notes": ["The cut isn't flat, but goes round some atoms.", "The cut breaks only hydrogen bonds, 5.6 H···S (2.57 Å) per nm², for the two new faces together.", "The slab's two sides differ, so its energy and stress are their means, and any pair of numbers is in the order of the terminations.", "The slab is bare and stoichiometric. A learned potential (PET-OMat) chose its cut.", "The remaining notes are on the crystal's structure and ground state.", "r²SCAN+rVV10 puts Cu's and Ag's filled d levels too high, so such a compound's gap is typically 0.6 to 1.1 eV too narrow, and can close."], "caution": "Some of these results are doubtful; see the notes after them.", "structure": {"cell": {"a": 7.889, "c": 5.778}, "sites": [["Ag", "2a", 0, 0, 0], ["Mo", "2b", 0, 0, 0.5], ["N", "2c", 0, 0.5, 0.25], ["H", "8g", 0.0444, 0.4022, 0.3506], ["S", "8g", 0.121, 0.7976, 0.7069]], "relaxed_in": "r²SCAN+rVV10", "starting_structure": "a calculated one from the Materials Project", "slab": {"atoms": 88, "thickness_A": 20.0, "surface_cell": {"a": 5.78, "b": 12.8, "gamma": 77.0}}}, "values": {"mean_surface_energy_J_per_m2": null, "ionisation_energy_eV": null, "electron_affinity_eV": null}, "ground_state": {"method": "r²SCAN+rVV10", "program": "dft", "energy_above_hull_meV_per_atom": 56, "magnetic_order": "none"}, "notes_on_the_results": {"notes": ["As cut, the slab has an electric field inside, from a polar cut or from charge that passes between its sides, and it wasn't relaxed. Another termination of this face needn't have one. Such a field tilts a slab's levels, and makes its energy depend on its thickness. So its figures are unreliable, and none is given as a value."], "on_the_method": {"known_error": "None applies, since it gives no value."}}, "run_times": {"this_property": ["The learned potential PET-OMat, first guess at the structure, which DFT may not use (11 atoms): 12 s on 4 vCPUs (AMD EPYC).", "The learned potential PET-OMat, screening and relaxations of candidate slabs, 4 runs (at most 128 atoms): from 4.3 min (1 face) to 8.4 min (12 faces) on 16 vCPUs (AMD EPYC), summing to 24 min.", "r²SCAN+rVV10 relaxation in a fixed cell, 2 runs (9 k-points, cell with vacuum): 23 s (55 atoms, 4 steps) and 27 s (33 atoms, 6 steps) on 16 vCPUs (AMD EPYC).", "r²SCAN+rVV10 single point, 11 runs: from 12 s (33 atoms, 12 k-points, cell with vacuum) to 3.1 min (88 atoms, 50 k-points, cell with vacuum) on 16 vCPUs (AMD EPYC), summing to 13 min.", "r²SCAN+rVV10 single point, 5 runs: from 13 s (11 atoms, 66 k-points) to 20 s (33 atoms, 6 k-points, cell with vacuum) on 4 vCPUs (AMD EPYC), summing to 79 s.", "r²SCAN+rVV10 single point with band energies (55 atoms, 12 k-points, bands at 22 k-points, cell with vacuum): 53 s on 16 vCPUs (AMD EPYC).", "r²SCAN+rVV10 single point with band energies, 2 runs (11 atoms, bands at 1 k-point): 8 s (45 k-points) and 11 s (5×5×5 k-mesh) on 4 vCPUs (AMD EPYC).", "HSE06 single point with band energies (11 atoms, 5×5×5 k-mesh, bands at 4 k-points): 19 s on 16 vCPUs (AMD EPYC).", "HSE06 single point (33 atoms, 6 k-points, cell with vacuum): 39 s on 16 vCPUs (AMD EPYC).", "Together these used 11 vCPU-hours.", "These runs were for 4 cuts of its faces together."]}}